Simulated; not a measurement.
{"fragment": "HCl", "formula": "HCl", "covered_by": "O*, 12 in the cell, or 10.4 a nm²", "face": "NiSi₂(111)", "about": "Part of a network of reactions for the thermal atomic layer deposition of NiSi2 on itself. The slab was cut from the crystal at rev-vdW-DF2's lattice (a = 5.437 Å), and is 10.9 Å thick, with its lowest 50% of atoms held and Si outermost. In rev-vdW-DF2 it had the lowest surface energy of 18 endings of 9 low-index faces that aren't polar, each in its smallest cell, at chemical potentials midway between those of the film's equilibria with its two neighbouring solids. In rev-vdW-DF2's tests of this slab with Cl, CO and an adatom, a finer k-mesh than the energies' moved an energy of adsorption by up to 0.02 eV (2.5%), a wider cell (where the site was the same) by 0.009 eV (1.1%), and more held layers by 0.01 eV (1.2%), where the percentages are of those energies' mean size.", "method": "Plane-wave PAW DFT in our DFT code. rev-vdW-DF2 made the structures and vibrations, from starts that learned potentials proposed, and r²SCAN+rVV10, optB88-vdW and RPBE are single points on those structures. optB88-vdW is close kin to rev-vdW-DF2, so their agreement shows little. RPBE has no dispersion, so it binds large fragments too weakly, to the slab and to each other. A star marks what is adsorbed. Energies are electronic, with no zero-point energy unless they say so. PET-MAD ran with D3 dispersion. The slab is Ni36Si72, with its lowest 54 atoms held, in a cell of 1.15 nm² by 27.5 Å, with a dipole correction. Its k-mesh is 2×2 shifted for structures and 3×3 shifted for energies, which are extrapolated from a Gaussian smearing of 0.2 eV. Each energy had a search for lower electronic states. rev-vdW-DF2's also tested for a magnet, and the other methods have spin only where it found one. In a bond or a structure the slab's atoms are marked (s) and the layer's (l), and z is from the slab's highest atom under the layer alone. Atoms count as bonded within 1.22 times the sum of their covalent radii plus 0.1 Å, and hollows of different stacking aren't told apart. The layer's copies are spectators, and whatever the equation names is added to them. Every structure has that same count, which stay whole on the slab but are arranged anew, and its energy is taken against the layer alone, as its own search arranged it, which needn't be the lowest way. What is added can squeeze the spectators into the rest of a small cell, which can cost more than on a wide face at this coverage. Only a metal atom that is added, bare or in a complex, may bond to spectators, and not if one of its ligands is their like. Any other bond to one counts as another species, and so as another step. Whether such a layer would form, or last at a process's temperature, isn't tested here.", "the_layer_alone_in_rev-vdW-DF2": {"copies_by_their_bonds": {"O to 2 Si": 5, "O to 1 Ni and 1 Si": 5, "O to 1 Ni and 2 Si": 2}, "copies_under_a_slab_atom": 1, "it_rebuilds_the_face": "It moves atoms of the slab by up to about 1.6 Å."}, "known_errors": ["Against 9 binding energies of H, O and small molecules on Ru, Rh and Ir, derived from measurements, the mean absolute error was 0.33 eV (29% of the mean size) in rev-vdW-DF2, 0.49 (43%) in r²SCAN+rVV10, 0.33 (29%) in optB88-vdW and 0.29 (25%) in RPBE. In rev-vdW-DF2, all of them were too strong. RPBE's error is mostly that of NH₃ and two alkanes, which it binds too weakly or not at all. In rev-vdW-DF2, 7 differences between them of over 0.2 eV (0.61 on average) were 25% off, and 100% had the right sign. So rev-vdW-DF2 missed our pass mark (0.2 eV and 25%, with differences under 50% off and 85% right in sign). Trends between faces are barely tested. No measured case had a halogen, a precursor or a large ligand, or was on Mo or a compound.", "That check is of clean faces. Among spectators only two values were checked, water's binding among O on Ru and CO's barrier to burning among O on Rh (with 0.44 of a layer, against the measured 0.5), and the mean absolute error was 0.18 eV (20% of the mean size) in rev-vdW-DF2, 0.33 (37%) in r²SCAN+rVV10, 0.18 (21%) in optB88-vdW and 0.27 (30%) in RPBE. These are too few for a pass.", "A lower arrangement may exist. A fragment that is no step's reactant has seldom had such a start.", "Of 161 random states and tops on covered faces, a search twice as long from another seed found one lower by over 0.1 eV for 29 (18%), by 1.12 eV at most, and only a higher one for 25. It found one for 1 of the 2 that had none.", "In 14 random cases with no spin in the narrower cells, VASP's r²SCAN+rVV10 gave the saddles' heights over their two ends within 0.008 eV of this program's on average (1.0% of their mean size), and 0.04 eV at worst."], "search": "The learned potential PET-MAD relaxed 121 starts, and then 64 changes to the lowest. Some were set aside, as one of the slab's atoms left its site (101 starts); it bonded to a spectator (17 starts); it broke up (1 start). Another learned potential relaxed the lowest again. DFT relaxed 3 of the proposed structures.", "run_times": ["a search for a fragment's layers with the learned potential PET-MAD (126 atoms): 10,019 s on 16 vCPUs (AMD EPYC).", "anneals by molecular dynamics, and relaxations with a learned potential, and not DFT (120 atoms): 49 s on one shared H100.", "relaxations with a learned potential, and not DFT, 2 runs (120 to 122 atoms): 3 s each on one shared H100.", "rev-vdW-DF2 relaxation of a slab in our DFT code, 5 runs (120 to 122 atoms): 119 to 278 s each on 16 vCPUs (AMD EPYC).", "rev-vdW-DF2 single point on a slab in our DFT code, with a search for lower electronic states, 2 runs (120 atoms): 119 to 464 s each on 16 vCPUs (AMD EPYC, Intel Xeon).", "a search for a fragment's poses with the learned potential PET-MAD (110 atoms): 308 s on 16 vCPUs (AMD EPYC).", "a search for a fragment's poses among spectators with the learned potential PET-MAD (122 atoms): 2,089 s on 16 vCPUs (AMD EPYC).", "r²SCAN+rVV10 single point on a slab in our DFT code, with a search for lower electronic states (120 atoms): 246 s on 16 vCPUs (AMD EPYC).", "optB88-vdW single point on a slab in our DFT code, with a search for lower electronic states (120 atoms): 103 s on 16 vCPUs (AMD EPYC).", "RPBE single point on a slab in our DFT code, with a search for lower electronic states (120 atoms): 65 s on 16 vCPUs (AMD EPYC)."]}